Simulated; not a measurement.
{"formula": "CaGa2O4", "space_group": "Pna2_1", "property": "the electronic and static permittivities, Born charges and optical vibrations at Γ", "method": {"name": "the dielectric response, starting from the crystal as relaxed in revPBE+D3", "program": "our DFT code", "run_in": "revPBE+D3", "as_run": ["Our DFT code calculated the response to a field and the vibrations at Γ by perturbation theory in revPBE+D3, for the relaxed crystal."], "by_quantity": ["birefringence: revPBE+D3, of the electrons alone, at long wavelengths; in size", "refractive index: revPBE+D3, of the electrons alone, at long wavelengths"], "in_general": "Perturbation theory gives the electronic permittivity and, except in most magnets, the Born charges. Where it can't take the ground state's functional, another stands in. Harmonic vibrations give the ions' part. Against measurements, r²SCAN's electronic permittivity was typically 5% off (HSE06's 2%), at worst 31% high or 66% low, and the top frequency 3%. Across 120 crystals, r²SCAN's static permittivity was typically 4% off below 20, and 21% above. Our DFT code gives the electrons' response and force constants. A repeat uses VASP. Our own scripts take slopes where runs give only forces or Berry phases, impose symmetry and sum rules, find the modes, and apply Gonze and Lee's formulas."}, "notes": ["Our DFT code calculated the response to a field and the vibrations at Γ by perturbation theory in revPBE+D3, for the relaxed crystal."], "values": {"electronic_permittivity": 3.53, "static_permittivity": 12.7, "refractive_index": 1.88, "birefringence": 0.049, "lowest_optical_vibration_at_Γ_in_cm⁻¹": 57, "highest_vibration_at_Γ_without_the_longitudinal_shift_in_cm⁻¹": 724, "highest_vibration_at_Γ_with_the_longitudinal_shift_in_cm⁻¹": 751}, "structure": {"cell": {"a": 10.399, "b": 7.739, "c": 9.179}, "sites": [["Ca", "4a", 0.1145, 0.0004, 0], ["Ca", "4a", 0.1796, 0.4929, 0.0492], ["Ga", "4a", 0.094, 0.6867, 0.6733], ["Ga", "4a", 0.1169, 0.2841, 0.6746], ["Ga", "4a", 0.1285, 0.692, 0.3461], ["Ga", "4a", 0.1511, 0.238, 0.3469], ["O", "4a", 0.0303, 0.4769, 0.607], ["O", "4a", 0.0435, 0.2408, 0.8564], ["O", "4a", 0.0449, 0.1658, 0.1969], ["O", "4a", 0.092, 0.1302, 0.518], ["O", "4a", 0.1788, 0.6571, 0.8474], ["O", "4a", 0.199, 0.47, 0.3182], ["O", "4a", 0.2081, 0.7447, 0.5239], ["O", "4a", 0.2027, 0.7979, 0.1794]], "relaxed_in": "revPBE+D3", "starting_structure": "a measured one from the Crystallography Open Database"}, "notes_on_the_results": {"notes": ["Electronic permittivity ε∞, with the ions held: 3.58 along a, 3.42 along b and 3.60 along c, with a mean of 3.53. Well below the gap and above the vibrations, the mean gives a refractive index of 1.880, and the birefringence is 0.049.", "Born charges in e, as means over directions, with their range over an element's sites: Ca +2.43 to +2.55, Ga +2.64 to +2.79, O −2.01 to −1.94.", "Static permittivity, with the ions free and the cell held: 11.5 along a, 14.0 along b and 12.7 along c, with a mean of 12.7. Of the 9.18 that the ions add to the mean, 1.32 comes from the vibration at 94 cm⁻¹ (kinetic energy 36% Ca, 33% O and 30% Ga). The lowest vibration that adds 0.1 or more is at 57 cm⁻¹ (56% Ga, 29% O and 15% Ca), and adds 0.26. The polar vibrations' mean frequency, weighted by what each adds and taken over inverse squares, is 129 cm⁻¹.", "Optical vibrations at Γ, without the longitudinal shift, run from 57 to 724 cm⁻¹, and number 165. The lowest one's kinetic energy is 56% Ga, 29% O and 15% Ca, and the highest one's 92% O. With the field that a long polar wave brings, the highest frequency in any direction is 751 cm⁻¹."]}, "run_times": {"this_calculation": ["Our DFT code, revPBE+D3 DFPT Γ-point phonons, permittivity and Born charges with their ground state (56 atoms, 3×3×3 k-mesh, further k-points of its own for the field's response): 7.3 min on 16 vCPUs (AMD EPYC)."]}}